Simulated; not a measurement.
{"formula": "HfTiSe4", "space_group": "C2/m", "property": "one free layer's structure and bands, and the energy to peel it off the crystal", "method": {"name": "r²SCAN+rVV10, with HSE06 for the gap that is marked so", "program": "our DFT code", "known_error": "In our tests its exfoliation energies lay within the wide scatter of measurements for three crystals and 35% under the one measurement for a fourth, the gaps of 11 monolayers were on average a fifth narrower than tunnelling spectra give on a substrate (which itself narrows them), and the ionisation energies of three dichalcogenides were within 0.15 eV of the usual values on a substrate, so that with the narrow gaps their affinities came out 0.4 to 0.6 eV too large, while wide-gap BN's ionisation energy was 1.5 eV too small. Those tests were all without HSE06."}, "notes": ["The layer's other figures leave out spin–orbit coupling.", "The shortest contact between the crystal's layers is Se–Se.", "The layer was relaxed with about 14 Å of vacuum between its images, keeping its symmetry, and wasn't tested for distortions or unstable vibrations. Its cell is converged to about 0.3% by its stress, with any steps made between relaxations in fixed cells.", "The space group and the ground state are the bulk crystal's, as are the sizes of the errors in the later notes, though their warnings about the method hold for the layer too."], "caution": "Some of these results are doubtful; see the notes after them.", "values": {"exfoliation_energy_meV_per_Å2": 20.0, "exfoliation_energy_meV_per_atom": 77, "layer_band_gap_eV": 0.17, "layer_gap_is_direct": true, "layer_valence_top_at": "Γ", "layer_conduction_bottom_at": "Γ", "layer_band_gap_hse06_eV": 0.6, "layer_band_gap_with_spin_orbit_eV": 0.0, "layer_ionisation_energy_eV": 5.58, "layer_electron_affinity_eV": 5.41, "layer_magnetic_order": "none", "layer_thickness_between_outermost_nuclei_Å": 3.12, "layer_strain_when_freed_percent": 0.0, "layer_spacing_in_the_crystal_Å": 6.14, "shortest_contact_between_layers_Å": 3.66}, "structure": {"free_layer": {"layer_group_in_its_standard_setting": "p2/m11", "cell": {"a": 3.657, "b": 6.335, "gamma": 90.0}, "columns": ["element", "x", "y", "height_Å"], "atoms": [["Hf", 0.0, 0.0, 0.0], ["Ti", 0.5, 0.5, 0.0], ["Se", 0.5, 0.1762, -1.558], ["Se", 0.0, 0.6572, -1.516], ["Se", 0.0, 0.3428, 1.516], ["Se", 0.5, 0.8238, 1.558]], "relaxed_in": "r²SCAN+rVV10"}, "bulk_crystal": {"cell": {"a": 13.824, "b": 3.657, "c": 6.335, "beta": 117.37}, "sites": [["Hf", "2a", 0, 0, 0], ["Ti", "2d", 0, 0.5, 0.5], ["Se", "4i", 0.1238, 0, 0.4668], ["Se", "4i", 0.3734, 0, 0.0491]], "relaxed_in": "r²SCAN+rVV10", "starting_structure": "a calculated one from the Alexandria database"}}, "ground_state": {"method": "r²SCAN+rVV10", "program": "our DFT code", "energy_above_hull_meV_per_atom": 16, "magnetic_order": "none"}, "repeats": [{"of": "the peeling of one layer", "report": ["VASP repeated the free layer in r²SCAN+rVV10, with its atoms where our DFT code left them, and our DFT code's figures are in brackets: its gap is 0.18 eV (0.17), its highest filled level lies 5.59 eV below the vacuum's (5.58), its lowest empty one 5.41 eV (5.41) and the exfoliation energy is 19.5 meV/Å² (20.0). The band edges were looked for on a mesh, at the special points and where our DFT code has them, in the cell that it finds for the bands, with no further search."]}], "notes_on_the_results": {"notes": ["Where the edges lie is less sure than the gap, since other valleys may come close.", "In HSE06, by our DFT code, at the same positions and without spin–orbit coupling, the layer's gap is 0.60 eV, direct or nearly so. The crystal's gap in HSE06 is 0.46 eV.", "In our DFT code's r²SCAN+rVV10, the layer's gap is none, or under 0.05 eV, with spin–orbit coupling and 0.17 eV without. The coupling may have inverted the bands, which wasn't tested.", "The remaining notes are on the crystal's structure and ground state.", "In r²SCAN+rVV10, a gap as narrow as this crystal's is often half the real one, or less.", "Spin–orbit coupling takes the ground state's density of states at the Fermi level from 0.00 to 0.05 per eV per atom."]}, "run_times": {"this_property": ["Our DFT code, r²SCAN+rVV10 single point, 11 runs (6 atoms): from 13 s (135 k-points, spin-polarised, cell with vacuum) to 34 s (1,485 k-points) on 16 vCPUs, summing to 4.6 min.", "Our DFT code, r²SCAN+rVV10 single point, 3 runs (6 atoms): from 12 s (45 k-points, cell with vacuum) to 35 s (135 k-points, cell with vacuum) on 4 vCPUs (Intel Xeon), summing to 59 s.", "Our DFT code, r²SCAN+rVV10 relaxation in a fixed cell, 3 runs (6 atoms, 135 k-points, cell with vacuum, 4 steps): 9 to 18 s each on 16 vCPUs (AMD EPYC), summing to 37 s.", "Our DFT code, r²SCAN+rVV10 single point with band energies, 2 runs (6 atoms, 45 k-points, bands at 114 k-points, cell with vacuum): 8 to 11 s each on 16 vCPUs.", "Our DFT code, r²SCAN+rVV10 single point with band energies, 2 runs (6 atoms, 45 k-points, bands at 25 k-points, cell with vacuum): 17 to 19 s each on 4 vCPUs (Intel Xeon).", "Our DFT code, HSE06 single point with band energies, 6 runs (6 atoms, 70 k-points): from 24 s (bands at 3 k-points) to 38 s (bands at 12 k-points) on 32 vCPUs, summing to 3.1 min.", "Our DFT code, HSE06 single point with band energies, 2 runs (6 atoms, 135 k-points): 17 s (bands at 1 k-point) and 24 s (bands at 5 k-points) on 16 vCPUs (AMD EPYC).", "Our DFT code, HSE06 single point (6 atoms, 70 k-points): 26 s on 32 vCPUs (AMD EPYC).", "Our DFT code, HSE06 single point (6 atoms, 135 k-points): 15 s on 16 vCPUs (AMD EPYC).", "Our DFT code, r²SCAN+rVV10+SOC single point with band energies (6 atoms, 30 k-points, bands at 12 k-points): 9 s on 16 vCPUs (AMD EPYC).", "Together these used 3.8 vCPU-hours."]}}